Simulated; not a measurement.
{"material": "amorphous SiO₂/largely crystalline HfO₂ with an oxide layer of 75% Ge and 25% Be", "family": "dipole layers between amorphous silica and largely crystalline hafnia", "design": {"dopant": "Ge", "codopant": "Be", "share": 25}, "added_cations_1e14_per_cm2": {"Be": 1.81, "Ge": 5.44}, "method": "Learned potentials made this structure. NEP89 quenched the two films, and PET-MAD relaxed them, and then, with every mass set to 25 u, melted the middle of the stack at 5000 K, held it at 3200 K for 4.5 ps, cooled it to 1400 K in 9 ps and then to 100 K, and relaxed it. r²SCAN at 500 eV (PAW, Γ point, dipole correction) then relaxed it for up to 12 steps, towards 0.12 eV/Å. Atoms tagged 0 stayed where the potentials put them, and those tagged 2 moved as one body. The undoped stacks' and crystalline oxides' values were calculated beforehand in the DFT code, with the same PAW files. A threshold shift is the vacuum step of a blank, which is the same stack with a layer of HfO₂, less this stack's.", "check_against_measurements": "This method missed its check: for six elements, differences between mean shifts were 0.32 V off, where 0.25 was allowed and predicting no change gives 0.44. That supports a large change's direction, and not its size. The other quantities are unchecked. No measured shift was compared for Be. No measured shift was compared for Ge.", "limits": "There is no silicon channel, gate metal or fixed charge, and the layer was put at the interface by hand. The potentials have no explicit long-range electrostatics. PET-MAD's energies favour large dipoles more than r²SCAN's do, so it probably exaggerates differences between layers. The slab's free faces can set its gap. The melt's height is fixed by an assumed volume for each oxide, which the added thickness mostly repeats.", "note": "This is one small glass. Its step scatters from glass to glass by 0.6 to 1.2 V, depending on the layer, so only the mean of many is a prediction. A state's shares are as the DFT code divides it among the atoms, and another division would give other shares.", "zero_of_the_shifts": "The blank only adds HfO₂ to HfO₂, which should shift nothing, yet its vacuum step lies 0.26 ± 0.05 V from that of the stack with no layer, for an unknown cause. So the zero of these shifts is unsure by about that much, and those from the blank were mostly more negative than the measured ones. This layer's mean shift is negative from the blank and positive from the stack with no layer, so the calculation doesn't show which way it moves a threshold.", "threshold_shift_of_all_cells_V": {"mean": -0.013, "standard_error": 0.083, "cells": 125, "mean_from_the_stack_with_no_layer": 0.26}, "r2SCAN": {"vacuum_step_hafnia_less_silica_eV": -3.482, "slab_gap_eV": 0.541, "highest_filled_state_shares": {"O": 0.93, "Si": 0.07, "Hf": 0.0, "Ge": 0.0, "Be": 0.0}, "lowest_empty_state_shares": {"O": 0.55, "Si": 0.01, "Hf": 0.14, "Ge": 0.3, "Be": 0.0}, "threshold_shift_V": 2.427, "largest_force_left_eV_per_angstrom": 0.08, "dopants": {"Be": {"effective_coordination_number": 2.83, "oxygen_bond_angstrom": 1.553, "share_of_its_oxygens_on_Si": 0.17, "share_of_its_oxygens_on_Hf": 0.67}, "Ge": {"effective_coordination_number": 3.93, "oxygen_bond_angstrom": 1.763, "share_of_its_oxygens_on_Si": 0.18, "share_of_its_oxygens_on_Hf": 0.68}}, "Si_O_Si_bridges": 45, "oxygens_on_one_Si": 6, "O_O_bonds": 0}, "structure_from_the_learned_potentials": {"cell_angstrom": [10.5, 10.5, 29.0], "elements": "O Si O O O Si Si Si Si O O Si O O Si O O Si O O O Si O O O O O Si Si Si O O O O O Si O Si O Si O O O Si Si O O O Si Si O O Si O Si O O O O O O Si O O Si O O O O O O Si Hf O O Hf O Hf O Hf O O Hf O Hf O O O O O Hf Hf Hf O O Hf O O O Hf O Hf O Hf O O O O Hf Hf Hf Hf O Hf O O O Hf O O O O O Hf O Hf O O O O Hf O O O O Hf O O O O O Hf O O O Ge Ge O Ge O O Ge O O O Ge Be O O O O Ge O O Be O", "tags": "0001011010000111101011011110001101000101110000011001111010000110010101112222112111222211111122212211222211112211122221122121221111122111212222111111111111111111111111", "positions_angstrom": [[9.705, 2.914, 5.426], [5.353, 4.503, 6.837], [2.316, 9.972, 5.951], [6.187, 3.74, 10.733], [0.91, 6.389, 7.767], [9.09, 6.198, 11.966], [5.266, 0.021, 11.988], [0.956, 6.766, 6.168], [1.466, 7.092, 11.786], [6.154, 0.969, 8.033], [7.594, 1.298, 5.864], [10.492, 2.656, 8.576], [0.578, 3.699, 7.481], [7.437, 8.868, 10.181], [4.972, 2.71, 11.019], [1.445, 7.233, 10.164], [2.23, 10.09, 10.311], [9.18, 1.547, 6.203], [5.258, 10.169, 10.376], [6.654, 5.392, 6.458], [1.181, 3.637, 11.76], [2.314, 9.959, 11.932], [1.204, 1.643, 8.954], [1.224, 0.466, 12.585], [6.759, 4.51, 14.965], [5.586, 1.616, 12.061], [9.209, 4.594, 12.106], [7.882, 5.614, 7.463], [3.874, 9.891, 6.488], [2.011, 6.292, 8.952], [10.5, 6.839, 12.449], [6.31, 6.335, 10.044], [5.508, 2.968, 6.32], [2.477, 5.866, 12.12], [10.183, 0.298, 5.853], [0.75, 9.684, 6.416], [4.953, 0.424, 5.785], [7.572, 7.386, 9.71], [9.308, 1.839, 7.801], [2.469, 4.476, 11.273], [10.211, 0.038, 10.519], [3.756, 3.586, 11.622], [0.666, 5.363, 5.344], [6.073, 1.426, 6.467], [3.725, 6.947, 6.65], [9.153, 5.271, 6.618], [5.13, 4.514, 8.458], [2.309, 4.856, 9.683], [10.118, 3.46, 11.441], [10.303, 4.247, 6.16], [4.221, 5.457, 6.192], [9.913, 3.418, 9.851], [0.964, 0.076, 9.411], [9.269, 10.431, 13.247], [6.318, 4.803, 9.535], [3.804, 10.355, 8.052], [9.622, 2.094, 12.106], [2.442, 7.147, 5.714], [4.506, 8.368, 6.413], [0.769, 9.697, 8.05], [0.193, 8.203, 5.95], [6.335, 9.078, 14.685], [6.103, 9.734, 13.207], [7.91, 7.113, 8.114], [4.909, 0.551, 9.001], [2.017, 8.452, 12.423], [7.689, 4.542, 8.684], [4.409, 1.953, 9.691], [3.37, 6.848, 8.246], [3.752, 10.319, 12.511], [8.858, 6.664, 10.466], [10.193, 0.598, 12.064], [0.885, 6.537, 23.217], [0.876, 2.534, 21.649], [0.884, 5.06, 21.833], [4.382, 1.283, 23.23], [9.619, 1.247, 19.778], [2.727, 10.118, 18.469], [2.634, 5.386, 23.649], [0.99, 2.518, 19.523], [8.644, 6.393, 15.448], [4.641, 5.539, 18.167], [6.132, 3.946, 22.123], [6.134, 0.134, 23.656], [0.881, 1.28, 23.229], [7.88, 10.313, 21.835], [5.597, 9.818, 15.955], [3.484, 3.052, 17.682], [2.536, 8.815, 20.023], [1.003, 4.069, 18.132], [7.924, 7.48, 19.566], [4.244, 2.299, 19.447], [7.883, 6.536, 23.22], [4.379, 7.783, 21.642], [0.882, 10.315, 21.828], [9.665, 4.946, 18.149], [2.631, 2.576, 23.604], [7.878, 2.536, 21.644], [4.265, 1.566, 15.324], [9.657, 10.336, 18.394], [6.135, 7.826, 23.597], [7.882, 1.284, 23.228], [4.384, 10.311, 21.84], [2.632, 3.944, 22.128], [9.458, 3.685, 19.789], [2.681, 3.621, 20.066], [2.641, 1.114, 19.828], [10.495, 6.677, 17.491], [6.132, 9.198, 22.125], [9.632, 9.2, 22.114], [6.082, 10.12, 18.266], [2.743, 5.055, 17.467], [0.944, 0.988, 18.009], [4.383, 6.53, 23.224], [2.626, 7.829, 23.594], [9.625, 2.58, 23.606], [7.878, 7.786, 21.635], [0.788, 7.514, 19.505], [2.421, 6.347, 19.263], [9.634, 5.391, 23.647], [4.382, 5.06, 21.834], [1.484, 2.024, 15.598], [9.633, 7.831, 23.584], [4.224, 7.24, 19.589], [4.379, 2.532, 21.644], [2.631, 9.197, 22.12], [7.724, 5.813, 18.151], [2.767, 6.905, 16.565], [9.653, 6.368, 19.847], [7.853, 0.728, 18.029], [9.452, 7.913, 16.209], [9.634, 0.136, 23.645], [6.133, 5.384, 23.648], [9.696, 8.978, 19.946], [4.425, 8.727, 18.336], [7.773, 2.211, 19.508], [2.628, 0.134, 23.648], [6.102, 3.722, 19.944], [7.882, 5.063, 21.832], [0.885, 7.785, 21.631], [6.13, 2.577, 23.598], [9.631, 3.948, 22.128], [0.594, 8.315, 15.179], [7.954, 9.304, 15.12], [4.392, 0.705, 17.927], [6.238, 4.985, 18.667], [3.069, 2.659, 15.854], [8.324, 8.633, 17.819], [1.949, 8.34, 16.223], [0.998, 8.916, 17.891], [6.494, 9.021, 19.896], [7.235, 6.139, 14.458], [6.034, 1.166, 19.715], [7.723, 1.804, 15.114], [2.844, 9.855, 16.316], [8.752, 0.412, 14.833], [0.707, 1.138, 16.437], [6.766, 3.348, 17.656], [2.958, 4.378, 15.611], [7.777, 6.551, 12.871], [9.173, 3.719, 16.644], [7.605, 3.343, 16.01], [6.096, 7.458, 14.785], [9.919, 0.221, 16.178], [4.258, 0.196, 15.981], [6.129, 6.432, 19.887]]}, "structure_after_r2SCAN": {"cell_angstrom": [10.5, 10.5, 29.0], "elements": "O Si O O O Si Si Si Si O O Si O O Si O O Si O O O Si O O O O O Si Si Si O O O O O Si O Si O Si O O O Si Si O O O Si Si O O Si O Si O O O O O O Si O O Si O O O O O O Si Hf O O Hf O Hf O Hf O O Hf O Hf O O O O O Hf Hf Hf O O Hf O O O Hf O Hf O Hf O O O O Hf Hf Hf Hf O Hf O O O Hf O O O O O Hf O Hf O O O O Hf O O O O Hf O O O O O Hf O O O Ge Ge O Ge O O Ge O O O Ge Be O O O O Ge O O Be O", "tags": "0001011010000111101011011110001101000101110000011001111010000110010101112222112111222211111122212211222211112211122221122121221111122111212222111111111111111111111111", "positions_angstrom": [[9.705, 2.914, 5.426], [5.353, 4.503, 6.837], [2.316, 9.972, 5.951], [6.227, 3.722, 10.718], [0.91, 6.389, 7.767], [9.171, 6.171, 11.857], [5.146, 0.011, 11.87], [0.956, 6.766, 6.168], [1.523, 7.066, 11.774], [6.154, 0.969, 8.033], [7.594, 1.298, 5.864], [10.492, 2.656, 8.576], [0.578, 3.699, 7.481], [7.574, 8.798, 10.317], [5.011, 2.706, 10.997], [1.498, 7.248, 10.17], [2.141, 10.055, 10.323], [9.18, 1.547, 6.203], [5.172, 10.1, 10.313], [6.654, 5.392, 6.458], [1.255, 3.506, 11.739], [2.232, 9.91, 11.925], [1.204, 1.643, 8.954], [0.972, 0.183, 12.589], [6.543, 4.417, 14.505], [5.601, 1.565, 12.009], [9.349, 4.591, 12.181], [7.882, 5.614, 7.463], [3.874, 9.891, 6.488], [2.011, 6.292, 8.952], [10.526, 6.9, 12.379], [6.351, 6.326, 10.068], [5.508, 2.968, 6.32], [2.451, 5.793, 12.13], [10.183, 0.298, 5.853], [0.75, 9.684, 6.416], [4.953, 0.424, 5.785], [7.644, 7.383, 9.727], [9.308, 1.839, 7.801], [2.488, 4.424, 11.254], [10.116, 0.095, 10.349], [3.812, 3.598, 11.617], [0.666, 5.363, 5.344], [6.073, 1.426, 6.467], [3.725, 6.947, 6.65], [9.153, 5.271, 6.618], [5.13, 4.514, 8.458], [2.285, 4.848, 9.687], [10.172, 3.411, 11.47], [10.303, 4.247, 6.16], [4.221, 5.457, 6.192], [9.92, 3.377, 9.888], [0.94, 0.088, 9.366], [8.878, 10.316, 12.813], [6.329, 4.812, 9.528], [3.804, 10.355, 8.052], [9.659, 2.056, 12.163], [2.442, 7.147, 5.714], [4.506, 8.368, 6.413], [0.769, 9.697, 8.05], [0.193, 8.203, 5.95], [6.163, 8.944, 14.401], [5.931, 9.55, 12.944], [7.91, 7.113, 8.114], [4.909, 0.551, 9.001], [2.193, 8.372, 12.45], [7.689, 4.542, 8.684], [4.408, 1.947, 9.695], [3.37, 6.848, 8.246], [3.624, 10.48, 12.471], [8.937, 6.48, 10.338], [10.034, 0.511, 11.897], [0.621, 6.622, 22.62], [0.612, 2.619, 21.052], [0.62, 5.145, 21.236], [4.118, 1.368, 22.632], [9.37, 1.35, 19.158], [2.446, 10.239, 17.893], [2.37, 5.471, 23.052], [0.732, 2.612, 18.919], [8.53, 6.124, 15.267], [4.351, 5.655, 17.552], [5.868, 4.031, 21.526], [5.87, 0.219, 23.058], [0.617, 1.364, 22.632], [7.616, 10.398, 21.238], [5.354, 9.812, 15.54], [3.216, 3.178, 17.121], [2.251, 8.922, 19.435], [0.733, 4.13, 17.511], [7.649, 7.507, 18.996], [3.985, 2.403, 18.865], [7.619, 6.62, 22.622], [4.115, 7.868, 21.044], [0.618, 10.4, 21.23], [9.398, 4.999, 17.519], [2.367, 2.661, 23.006], [7.614, 2.621, 21.046], [4.128, 1.67, 14.848], [9.42, 10.412, 17.8], [5.871, 7.911, 23.0], [7.618, 1.369, 22.63], [4.12, 10.396, 21.243], [2.368, 4.029, 21.53], [9.215, 3.798, 19.219], [2.412, 3.725, 19.48], [2.362, 1.218, 19.269], [10.425, 6.675, 16.947], [5.868, 9.282, 21.528], [9.368, 9.285, 21.516], [5.773, 10.232, 17.742], [2.445, 5.188, 16.835], [0.713, 1.088, 17.421], [4.119, 6.615, 22.627], [2.362, 7.914, 22.997], [9.361, 2.665, 23.008], [7.614, 7.87, 21.037], [0.534, 7.603, 18.888], [2.168, 6.438, 18.694], [9.37, 5.476, 23.05], [4.118, 5.144, 21.237], [1.301, 2.127, 15.025], [9.369, 7.916, 22.987], [3.956, 7.336, 18.991], [4.115, 2.617, 21.047], [2.367, 9.282, 21.522], [7.436, 5.787, 17.642], [2.561, 7.042, 15.943], [9.392, 6.45, 19.212], [7.58, 0.73, 17.474], [9.278, 7.848, 15.692], [9.37, 0.221, 23.048], [5.869, 5.469, 23.05], [9.478, 9.086, 19.385], [4.133, 8.837, 17.775], [7.531, 2.3, 18.886], [2.364, 0.219, 23.051], [5.814, 3.815, 19.388], [7.618, 5.148, 21.235], [0.621, 7.87, 21.034], [5.866, 2.662, 23.001], [9.367, 4.033, 21.531], [0.324, 8.428, 14.64], [7.76, 9.243, 14.805], [4.111, 0.826, 17.448], [5.907, 5.039, 18.088], [2.882, 2.753, 15.296], [8.223, 8.578, 17.294], [1.746, 8.472, 15.577], [0.752, 9.007, 17.274], [6.226, 9.073, 19.309], [7.135, 6.028, 14.174], [5.804, 1.27, 19.179], [7.308, 1.686, 14.655], [2.633, 9.978, 15.705], [8.44, 0.384, 14.372], [0.452, 1.299, 15.857], [6.335, 3.336, 17.128], [2.76, 4.474, 15.023], [7.843, 6.615, 12.726], [8.797, 3.43, 16.362], [7.26, 3.199, 15.564], [6.007, 7.332, 14.612], [9.673, 0.385, 15.644], [4.033, 0.227, 15.296], [5.83, 6.501, 19.308]]}, "run_times": ["melt and quench of 2 cells with the learned potential PET-MAD, 64 runs (166 atoms): 2,776 to 7,722 s each on 4 vCPUs (AMD EPYC, Intel Xeon).", "r²SCAN relaxation, 128 runs (166 atoms): 108 to 814 s each on 16 vCPUs (AMD EPYC, Intel Xeon).", "HSE06 single point, 4 runs (166 atoms): 473 to 689 s each on 16 vCPUs (AMD EPYC)."]}